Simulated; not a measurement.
{"formula": "USbSe", "space_group": "P4/nmm", "property": "optical response and colour of a metal", "method": {"name": "r²SCAN+rVV10", "program": "dft", "known_error": "In our tests on 21 metals, its reflectance near 633 nm missed the measured one by 4 percentage points in the median, but by 19 to 28 in copper, TiN and AuAl₂, and in an earlier test by 38 in VN."}, "notes": ["The spectrum is that of independent particles, without local fields or spin–orbit coupling. The free electrons' damping isn't calculated, but taken as 0.1 eV. The transitions between bands are smeared by 0.1 eV, and their lifetimes, which would smooth peaks and dips, are left out.", "A reflectance is a flat surface's at normal incidence, and the colour is that of its mirror reflection in daylight. They and ε are means over polarisations. The film is free-standing and has that mean ε, and the sunlight is AM1.5G. The sphere is far smaller than the wavelength, and a value for a range is a mean over photon energy. The dip is the lowest clear local minimum from 390 to 750 nm, and its place is only rough.", "The lowest plasmon is taken as the first energy at which ε₁ rises through zero with an ε₂ under 2, or under 5 if that zero is sharp. The strongest peak of energy loss can lie far higher. Over 8 eV ε₁ often grazes zero, so the plasmon can be many eV wide, and another zero could have counted. Its energy hasn't been tested against measurement.", "The remaining notes are on the crystal's structure and ground state.", "A partly filled 5f shell has several states in r²SCAN, and a calculation can end in one that is up to 0.1 eV per atom above the lowest, with another gap and another ranking of the magnetic orders. In our tests, r²SCAN's volumes for metals with moments on uranium ran from 4% too small to 7% too large.", "DFT can miss strong correlation in the 5f bands of uranium, so the real states at the Fermi level may be quite different.", "r²SCAN+rVV10 can give a metal moments that are too large, or that the real one lacks, and can choose the wrong order."], "caution": "The crystal's structure or ground state is in some doubt; see the notes after the results.", "values": {"unscreened_plasma_energy_of_free_electrons_eV": 3.99, "least_unscreened_plasma_energy_over_polarisations_eV": 0.55, "polarisation_of_plasmon_and_onset": "across c", "lowest_plasmon_eV": 16.33, "interband_onset_eV": null, "reflectance_percent": {"450 nm": 35, "550 nm": 29, "633 nm": 39, "650 nm": 43}, "permittivity_at_633_nm": {"ε1": 2.6, "ε2": 5.4}, "dip_in_reflectance": {"wavelength_nm": 530, "reflectance_percent": 29}, "interband_ε2": {"0.5 eV": 23, "0.75 eV": 19, "1 eV": 34, "1.25 eV": 15, "1.5 eV": 7.9, "2 eV": 5.2, "3 eV": 8.9, "5 eV": 12}, "colour_CIELAB": {"L*": 63, "a*": 9, "b*": -4, "C*": 10}, "sunlight_absorbed_by_an_opaque_piece_percent": 51, "daylight_through_a_10_nm_film_percent": 57, "width_of_hyperbolic_range_eV": 0.6, "absorption_of_a_small_sphere_in_water_um2_per_um3": {"400 to 700 nm": 18, "700 to 1350 nm": 5.7}, "mean_interband_ε2_from_800_to_2500_nm": 19}, "structure": {"origin_choice": 2, "cell": {"a": 4.19, "c": 8.856}, "sites": [["U", "2c", 0.25, 0.25, 0.2904], ["Sb", "2a", 0.75, 0.25, 0], ["Se", "2c", 0.25, 0.25, 0.6292]], "relaxed_in": "r²SCAN+rVV10", "starting_structure": "a calculated one from the Materials Project"}, "ground_state": {"method": "r²SCAN+rVV10", "program": "dft", "energy_above_hull_meV_per_atom": 0, "magnetic_order": "ferromagnetic", "kind_of_order_is_decided_in_this_method": false}, "notes_on_the_results": {"notes": ["The free electrons' plasma energy is 3.99 eV (4.9 across c and 0.6 along c). The plasmon is given for light polarised across c, where the crystal conducts best. That polarisation's ε₁ first rises through zero at 2.10 eV, but with an ε₂ of 5.4 that is too damped to count as a plasmon. The lowest zero that is sharp, or has little loss, is the plasmon at 16.33 eV.", "Up to 8 eV, the mean ε₂ of the transitions between bands has local peaks of 34 at 1.0 eV and 12 at 5.0 eV. For light polarised across c, the ε₂ of the transitions between bands is already over 1 at 0.3 eV, the lowest energy that is looked at, so no onset is given. A clear window, in which it stays under 1 just above the plasmon, is looked for only where the plasmon lies under 5 eV.", "At 633 nm, by axis, ε is −2.0 + 5.4i across c and 12 + 5.4i along c. Depending on the polarisation, it reflects 42% across c and 33% along c, a contrast of 9 points.", "Between 0.5 and 5 eV, a small sphere of it in water absorbs with its most prominent peak at 1.89 eV, where its cross-section for each volume is 26 μm² per μm³ and ε is −3.2 + 5.4i for the polarisation that absorbs most. By 5 eV that cross-section has risen further, to 37. The sphere's plasmon needs ε₁ near −3.5 and a small ε₂.", "From 1.18 eV to 1.78 eV the crystal is hyperbolic: ε₁ is negative for one polarisation and positive for another, and in both larger in size than ε₂. The loss matters least at 1.48 eV, where ε is −15 + 11i across c and 11 + 5.0i along c. Its lower end is set by the negative ε₁, and just beyond it ε is −26 + 26i across c. Its upper end is set by the negative ε₁, and just beyond it ε is −5.5 + 5.5i across c.", "These are the figures of the magnetic order that is given, and can change much with that order. The plasma energy and colour can be far off if the moments are false. Correlation, which makes the electrons of a narrow f band heavier, is left out, so the real plasma energies are probably lower. r²SCAN+rVV10 misplaces the f levels of uranium, so the transitions from or to them are unreliable.", "The remaining notes are on the crystal's structure and ground state.", "The ground state's moments on uranium are the spins alone, without the orbital moments that spin–orbit coupling brings. The real moments on uranium, and their order, may be quite different, and in many such metals they vanish.", "The magnetic order is undecided, since the lowest states are too close to rank with confidence."]}, "run_times": {"this_property": ["r²SCAN+rVV10 single point with independent-particle optics (6 atoms, 576 k-points, 68 empty bands, spin-polarised): 27 min on 16 vCPUs (AMD EPYC)."]}}